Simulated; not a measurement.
{"formula": "Na3V3O8", "space_group": "C2/m", "property": "Bader charges", "method": {"name": "r²SCAN+U (U = 1 eV on V), with Bader's analysis of the density", "program": "our DFT code", "known_error": "In our tests on over 100 crystals, our DFT code's and VASP's mean charges of an element differed by 0.01 e in the median, and by about 0.3 e at most, in perchlorates, where our DFT code's match a calculation with all the electrons."}, "notes": ["Sites are numbered by element in the order of the structure's list, and are given only where an element's atoms differ by 0.05 e or more.", "A Bader charge is not an oxidation state: in a salt it's usually smaller, and in an alloy it also counts how the atoms share the space.", "Our own script averages the atoms' charges, and gives any maximum of the density on a bond between two like atoms of a non-metal or metalloid to those atoms.", "The remaining notes are on the crystal's structure and ground state.", "In our tests on oxides, the gap in r²SCAN with a U missed measured ones by 0.5 eV on average, and was about as often too wide as too narrow.", "r²SCAN+U can choose the wrong magnetic order, or give one to a crystal that really has none."], "caution": "The crystal's structure or ground state is in some doubt; see the notes after the results.", "values": {"mean_charges_e": {"Na": 0.89, "V": 2.18, "O": -1.15}, "charges_of_unlike_sites_e": {"V1": 2.04, "V2": 2.24, "O1": -1.12, "O2": -1.07, "O3": -1.21}, "mean_basin_volumes_Å3": {"Na": 8.6, "V": 7.7, "O": 15.9}}, "structure": {"cell": {"a": 8.979, "b": 5.624, "c": 6.976, "beta": 91.68}, "sites": [["Na", "2a", 0, 0, 0], ["Na", "4i", 0.3129, 0, 0.7557], ["V", "2c", 0, 0, 0.5], ["V", "4i", 0.3502, 0, 0.2769], ["O", "4i", 0.2214, 0, 0.4487], ["O", "4i", 0.2601, 0, 0.0669], ["O", "8j", 0.0355, 0.2467, 0.7041]], "relaxed_in": "r²SCAN+U (U = 1 eV on V)", "starting_structure": "a calculated one from the Alexandria database"}, "ground_state": {"method": "r²SCAN+U", "program": "our DFT code", "energy_above_hull_meV_per_atom": 8, "magnetic_order": "antiferromagnetic"}, "notes_on_the_results": {"notes": ["The remaining notes are on the crystal's structure and ground state.", "Another structure of this formula, one built by analogy with a form of Na₃VP₂O₈, in space group C2/c, lies 5 meV per atom below the crystal."]}, "run_times": {"this_property": ["Our DFT code, r²SCAN+U single point with Bader charges (28 atoms, 144 k-points, spin-polarised): 55 s on 16 vCPUs (AMD EPYC)."]}}